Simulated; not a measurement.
{"material": "amorphous SiO₂/largely crystalline HfO₂ with an oxide layer of 50% La and 50% Li", "family": "dipole layers between amorphous silica and largely crystalline hafnia", "design": {"dopant": "La", "codopant": "Li", "share": 50}, "added_cations_1e14_per_cm2": {"La": 3.63, "Li": 3.63}, "method": "Learned potentials made this structure. NEP89 quenched the two films, and PET-MAD relaxed them, and then, with every mass set to 25 u, melted the middle of the stack at 5000 K, held it at 3200 K for 4.5 ps, cooled it to 1400 K in 9 ps and then to 100 K, and relaxed it. r²SCAN at 500 eV (PAW, Γ point, dipole correction) then relaxed it for up to 12 steps, towards 0.12 eV/Å. Atoms tagged 0 stayed where the potentials put them, and those tagged 2 moved as one body. The undoped stacks' and crystalline oxides' values were calculated beforehand in the DFT code, with the same PAW files. A threshold shift is the vacuum step of a blank, which is the same stack with a layer of HfO₂, less this stack's.", "check_against_measurements": "This method missed its check: for six elements, differences between mean shifts were 0.32 V off, where 0.25 was allowed and predicting no change gives 0.44. That supports a large change's direction, and not its size. The other quantities are unchecked. No measured shift was compared for Li.", "limits": "There is no silicon channel, gate metal or fixed charge, and the layer was put at the interface by hand. The potentials have no explicit long-range electrostatics. PET-MAD's energies favour large dipoles more than r²SCAN's do, so it probably exaggerates differences between layers. The slab's free faces can set its gap. The melt's height is fixed by an assumed volume for each oxide, which the added thickness mostly repeats.", "note": "This is one small glass. Its step scatters from glass to glass by 0.6 to 1.2 V, depending on the layer, so only the mean of many is a prediction. A state's shares are as the DFT code divides it among the atoms, and another division would give other shares.", "zero_of_the_shifts": "The blank only adds HfO₂ to HfO₂, which should shift nothing, yet its vacuum step lies 0.26 ± 0.05 V from that of the stack with no layer, for an unknown cause. So the zero of these shifts is unsure by about that much, and those from the blank were mostly more negative than the measured ones.", "threshold_shift_of_all_cells_V": {"mean": -0.989, "standard_error": 0.079, "cells": 128, "mean_from_the_stack_with_no_layer": -0.724}, "r2SCAN": {"vacuum_step_hafnia_less_silica_eV": -1.027, "slab_gap_eV": 4.043, "highest_filled_state_shares": {"O": 0.96, "Si": 0.0, "Hf": 0.03, "La": 0.01, "Li": 0.0}, "lowest_empty_state_shares": {"O": 0.4, "Si": 0.0, "Hf": 0.6, "La": 0.0, "Li": 0.0}, "threshold_shift_V": 0.253, "largest_force_left_eV_per_angstrom": 0.515, "dopants": {"La": {"effective_coordination_number": 4.95, "oxygen_bond_angstrom": 2.42, "share_of_its_oxygens_on_Si": 0.71, "share_of_its_oxygens_on_Hf": 0.53}, "Li": {"effective_coordination_number": 2.4, "oxygen_bond_angstrom": 1.913, "share_of_its_oxygens_on_Si": 0.6, "share_of_its_oxygens_on_Hf": 0.6}}, "Si_O_Si_bridges": 39, "oxygens_on_one_Si": 18, "O_O_bonds": 0}, "structure_from_the_learned_potentials": {"cell_angstrom": [10.5, 10.5, 29.0], "elements": "O O O O O O Si O O O O Si O Si O O O O O O Si Si O O O Si O O Si Si O O Si O O O Si Si O O O Si O Si O Si O O O O O Si Si Si O O Si Si O Si O Si O Si O O O Si O O O Si O O O Hf O O O Hf Hf Hf O O O Hf Hf O O O O O O O O O O O Hf O O Hf O Hf O Hf O O Hf Hf O O Hf O O Hf Hf Hf O O O O O Hf Hf Hf O O O O O O Hf O O O Hf Hf O O Hf Hf O O O O O O La O Li O O Li Li La La O La Li", "tags": "1000110101101101010001000110101111010011010010111001100011011011001000101211222212112122121222211111122121122121211221122221211112122112111222121111111111111111", "positions_angstrom": [[10.311, 4.967, 12.761], [0.661, 9.747, 8.396], [6.392, 0.08, 6.131], [7.056, 6.276, 8.02], [8.936, 1.244, 11.973], [6.589, 4.578, 9.978], [3.548, 4.322, 8.642], [0.467, 0.128, 13.161], [1.014, 5.761, 5.773], [2.019, 8.925, 10.658], [3.034, 6.85, 11.86], [2.032, 4.522, 6.072], [5.656, 10.258, 15.347], [6.481, 9.573, 12.2], [0.21, 8.219, 6.278], [8.358, 2.055, 9.638], [8.786, 9.761, 7.12], [3.598, 5.416, 9.798], [6.623, 9.384, 8.545], [3.448, 2.837, 9.29], [7.683, 5.137, 8.951], [4.365, 9.895, 14.426], [4.848, 4.446, 7.673], [6.923, 8.059, 6.195], [3.56, 4.6, 5.42], [10.369, 5.826, 9.656], [4.913, 4.811, 11.996], [0.083, 6.417, 8.184], [1.572, 10.122, 9.694], [8.781, 2.547, 8.145], [6.878, 8.174, 11.537], [2.338, 4.359, 11.889], [1.628, 7.653, 11.584], [9.194, 8.088, 14.917], [0.452, 0.403, 6.017], [0.526, 2.603, 12.25], [10.4, 6.648, 6.574], [6.131, 1.59, 6.698], [7.472, 5.099, 12.541], [0.345, 4.353, 10.159], [1.228, 3.154, 5.623], [0.743, 4.117, 11.774], [7.602, 1.926, 7.257], [0.953, 1.858, 6.584], [0.567, 6.851, 10.642], [5.069, 4.354, 6.066], [8.753, 5.936, 9.923], [6.676, 0.287, 11.026], [6.712, 2.724, 11.714], [2.431, 1.623, 7.193], [10.278, 2.245, 7.638], [0.076, 1.067, 11.99], [7.68, 1.595, 11.051], [3.51, 1.493, 8.385], [5.62, 2.829, 5.746], [5.017, 1.381, 7.852], [6.025, 3.038, 16.21], [6.441, 4.347, 11.62], [8.871, 6.285, 6.088], [3.502, 5.36, 11.425], [0.693, 0.697, 10.51], [7.275, 6.494, 6.429], [4.982, 9.838, 12.852], [9.787, 6.926, 15.971], [2.263, 4.556, 7.684], [8.531, 4.134, 8.013], [7.514, 9.905, 13.417], [10.399, 9.663, 6.95], [6.222, 5.468, 5.674], [3.064, 0.186, 9.195], [0.748, 7.876, 12.872], [7.186, 9.444, 7.01], [9.049, 7.213, 17.46], [4.202, 10.351, 23.568], [4.312, 1.464, 19.933], [0.449, 0.344, 18.036], [9.439, 2.704, 21.566], [7.699, 7.91, 23.522], [7.704, 10.353, 23.571], [5.95, 3.952, 23.15], [9.673, 3.124, 19.449], [7.701, 1.293, 22.045], [2.533, 3.559, 17.669], [4.037, 9.195, 19.27], [4.2, 2.658, 23.518], [2.514, 8.04, 19.356], [4.205, 6.538, 22.044], [9.452, 0.174, 21.757], [9.524, 1.848, 17.914], [4.199, 5.101, 23.576], [9.128, 4.545, 18.255], [2.445, 2.698, 21.565], [0.705, 5.098, 23.58], [9.447, 7.952, 21.565], [5.954, 0.175, 21.753], [7.218, 2.609, 15.213], [2.515, 0.966, 17.923], [8.293, 10.342, 16.447], [2.549, 2.35, 19.394], [6.418, 9.8, 18.716], [9.114, 5.555, 15.418], [5.954, 9.203, 23.143], [5.948, 2.701, 21.562], [2.557, 2.026, 16.0], [7.7, 5.102, 23.58], [7.751, 0.614, 18.15], [6.761, 4.648, 19.388], [0.695, 2.656, 23.521], [9.449, 3.952, 23.155], [5.742, 8.075, 19.416], [5.953, 5.422, 21.76], [3.986, 3.971, 19.661], [7.702, 6.541, 22.05], [0.722, 1.406, 19.871], [2.816, 6.733, 17.816], [2.455, 9.2, 23.143], [0.706, 6.535, 22.048], [7.382, 9.096, 15.237], [6.204, 2.136, 17.661], [2.461, 7.947, 21.558], [7.694, 2.659, 23.523], [4.209, 7.908, 23.516], [9.453, 5.425, 21.768], [2.528, 5.145, 18.975], [4.201, 1.289, 22.043], [9.62, 7.953, 19.32], [1.018, 3.955, 19.672], [5.903, 7.058, 17.743], [1.23, 3.131, 15.166], [0.71, 7.906, 23.515], [3.666, 8.483, 14.822], [2.453, 5.42, 21.758], [9.452, 9.204, 23.148], [7.688, 1.879, 19.889], [0.834, 0.58, 16.143], [0.703, 10.347, 23.574], [7.506, 5.653, 17.898], [5.809, 2.999, 19.545], [4.064, 6.665, 19.989], [2.45, 0.172, 21.754], [0.701, 1.288, 22.048], [2.451, 3.951, 23.15], [0.797, 6.744, 19.899], [5.954, 7.95, 21.558], [0.841, 7.149, 15.961], [0.932, 8.939, 18.508], [6.223, 4.623, 16.637], [7.758, 7.103, 19.749], [4.582, 6.556, 15.879], [3.202, 0.512, 14.67], [6.588, 1.178, 14.258], [6.423, 7.39, 15.036], [4.494, 2.807, 15.731], [5.579, 10.449, 9.452], [6.893, 7.986, 9.676], [9.625, 3.43, 14.71], [8.848, 6.851, 12.823], [9.196, 9.876, 19.009], [1.239, 9.19, 14.777], [4.573, 0.223, 18.493]]}, "structure_after_r2SCAN": {"cell_angstrom": [10.5, 10.5, 29.0], "elements": "O O O O O O Si O O O O Si O Si O O O O O O Si Si O O O Si O O Si Si O O Si O O O Si Si O O O Si O Si O Si O O O O O Si Si Si O O Si Si O Si O Si O Si O O O Si O O O Si O O O Hf O O O Hf Hf Hf O O O Hf Hf O O O O O O O O O O O Hf O O Hf O Hf O Hf O O Hf Hf O O Hf O O Hf Hf Hf O O O O O Hf Hf Hf O O O O O O Hf O O O Hf Hf O O Hf Hf O O O O O O La O Li O O Li Li La La O La Li", "tags": "1000110101101101010001000110101111010011010010111001100011011011001000101211222212112122121222211111122121122121211221122221211112122112111222121111111111111111", "positions_angstrom": [[10.438, 4.85, 12.942], [0.661, 9.747, 8.396], [6.392, 0.08, 6.131], [7.056, 6.276, 8.02], [9.175, 1.614, 12.088], [6.582, 4.568, 9.954], [3.548, 4.322, 8.642], [0.671, 0.225, 13.145], [1.014, 5.761, 5.773], [1.99, 8.99, 10.659], [3.181, 7.009, 11.75], [2.032, 4.522, 6.072], [6.25, 10.241, 15.49], [7.096, 9.637, 12.3], [0.21, 8.219, 6.278], [8.457, 2.115, 9.661], [8.786, 9.761, 7.12], [3.629, 5.442, 9.766], [6.623, 9.384, 8.545], [3.448, 2.837, 9.29], [7.683, 5.137, 8.951], [5.026, 10.002, 14.438], [4.848, 4.446, 7.673], [6.923, 8.059, 6.195], [3.56, 4.6, 5.42], [10.381, 5.843, 9.678], [4.966, 4.878, 11.978], [0.083, 6.417, 8.184], [1.563, 10.168, 9.68], [8.781, 2.547, 8.145], [7.478, 8.269, 11.583], [2.39, 4.605, 11.93], [1.695, 7.686, 11.558], [9.891, 8.357, 15.15], [0.452, 0.403, 6.017], [0.974, 2.623, 12.229], [10.4, 6.648, 6.574], [6.131, 1.59, 6.698], [7.51, 5.216, 12.465], [0.353, 4.378, 10.239], [1.228, 3.154, 5.623], [0.857, 4.162, 11.822], [7.602, 1.926, 7.257], [0.953, 1.858, 6.584], [0.626, 6.851, 10.655], [5.069, 4.354, 6.066], [8.765, 5.939, 9.907], [7.144, 0.312, 11.105], [6.789, 2.785, 11.724], [2.431, 1.623, 7.193], [10.278, 2.245, 7.638], [0.268, 1.198, 11.998], [7.901, 1.758, 11.135], [3.51, 1.493, 8.385], [5.62, 2.829, 5.746], [5.017, 1.381, 7.852], [6.939, 3.408, 16.153], [6.49, 4.402, 11.602], [8.871, 6.285, 6.088], [3.592, 5.487, 11.391], [0.682, 0.758, 10.477], [7.275, 6.494, 6.429], [5.598, 9.864, 12.902], [10.672, 7.149, 15.97], [2.263, 4.556, 7.684], [8.531, 4.134, 8.013], [8.109, 9.96, 13.546], [10.399, 9.663, 6.95], [6.222, 5.468, 5.674], [3.064, 0.186, 9.195], [0.912, 7.908, 12.902], [7.186, 9.444, 7.01], [10.234, 7.456, 17.54], [5.326, 10.825, 23.47], [5.386, 1.914, 19.823], [1.536, 0.708, 17.947], [10.562, 3.178, 21.469], [8.822, 8.385, 23.425], [8.828, 10.827, 23.473], [7.074, 4.426, 23.053], [10.746, 3.463, 19.362], [8.825, 1.767, 21.948], [3.632, 4.072, 17.61], [5.193, 9.576, 18.848], [5.324, 3.132, 23.42], [3.689, 8.499, 19.268], [5.328, 7.012, 21.947], [10.575, 0.648, 21.659], [10.605, 2.238, 17.73], [5.323, 5.575, 23.478], [10.008, 4.847, 18.277], [3.568, 3.172, 21.468], [1.829, 5.572, 23.482], [10.57, 8.426, 21.467], [7.077, 0.649, 21.656], [8.18, 2.982, 15.222], [3.527, 1.44, 17.767], [8.823, 10.89, 16.227], [3.624, 2.804, 19.275], [7.575, 10.307, 18.897], [9.738, 5.824, 15.671], [7.078, 9.677, 23.045], [7.071, 3.175, 21.465], [3.566, 2.24, 15.826], [8.824, 5.577, 23.482], [8.81, 1.054, 18.055], [7.53, 5.262, 19.126], [1.819, 3.13, 23.423], [10.572, 4.427, 23.057], [6.916, 8.479, 19.252], [7.077, 5.896, 21.663], [5.008, 4.427, 19.65], [8.825, 7.015, 21.953], [1.808, 1.816, 19.774], [3.883, 7.149, 17.733], [3.579, 9.674, 23.045], [1.829, 7.009, 21.95], [8.029, 9.208, 15.412], [7.159, 2.569, 17.623], [3.584, 8.421, 21.461], [8.818, 3.134, 23.425], [5.332, 8.383, 23.418], [10.577, 5.9, 21.67], [3.534, 5.583, 18.933], [5.325, 1.763, 21.945], [10.739, 8.354, 19.272], [2.056, 4.362, 19.585], [7.255, 7.774, 17.352], [2.229, 3.404, 15.143], [1.834, 8.38, 23.417], [4.245, 8.624, 14.788], [3.577, 5.894, 21.66], [10.576, 9.678, 23.05], [8.802, 2.401, 19.765], [1.75, 0.762, 16.036], [1.827, 10.821, 23.476], [8.524, 6.04, 17.645], [6.843, 3.512, 19.464], [5.252, 7.168, 19.873], [3.573, 0.646, 21.656], [1.824, 1.762, 21.95], [3.575, 4.426, 23.053], [1.93, 7.141, 19.812], [7.078, 8.424, 21.461], [1.706, 7.245, 15.713], [2.047, 9.358, 18.528], [7.035, 5.015, 16.509], [8.846, 7.555, 19.713], [5.369, 6.816, 15.786], [3.97, 0.73, 14.508], [7.684, 1.32, 14.498], [7.181, 7.492, 14.64], [5.469, 2.998, 15.615], [5.848, 10.539, 9.611], [7.351, 8.113, 9.726], [10.544, 3.56, 15.054], [8.941, 6.829, 13.045], [10.272, 10.252, 18.721], [1.865, 9.367, 14.556], [5.794, 0.705, 18.382]]}, "run_times": ["melt and quench of 2 cells with the learned potential PET-MAD, 64 runs (160 atoms): 3,018 to 5,734 s each on 4 vCPUs (AMD EPYC, Intel Xeon).", "r²SCAN relaxation, 128 runs (160 atoms): 147 to 932 s each on 16 vCPUs (AMD EPYC, Intel Xeon).", "HSE06 single point, 4 runs (160 atoms): 391 to 880 s each on 16 vCPUs (AMD EPYC, Intel Xeon)."]}